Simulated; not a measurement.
{"formula": "Cu3Ge", "space_group": "Pmmn", "property": "plasma frequency and Fermi velocity", "method": {"name": "r²SCAN", "program": "The DFT code and BoltzTraP2 26.3.1", "known_error": "In our tests on 28 metals, its plasma frequencies missed the measured ones by 13% in the median and were mostly too high, most of all in the magnets Fe and FeSn, at 1.7 and 2.6 times the measured."}, "notes": ["BoltzTraP2 interpolated the bands from 858 irreducible k-points. The sums over the Fermi surface are at 300 K, without spin–orbit coupling. The plasma frequency is Drude's, unscreened. All electrons are taken to have one mean free path λ, which isn't calculated. Correlations that make electrons heavier are left out."], "structure": {"origin_choice": 2, "cell": {"a": 4.166, "b": 5.251, "c": 4.522}, "sites": [["Cu", "2a", 0.25, 0.25, 0.1644], ["Cu", "4e", 0.25, 0.0013, 0.6639], ["Ge", "2b", 0.25, 0.75, 0.1757]], "relaxed_in": "r²SCAN", "starting_structure": "a calculated one from the Materials Project"}, "values": {"plasma_frequency_eV": 6.89, "rms_fermi_velocity_1e5_m_per_s": 9.18, "resistivity_times_mean_free_path_1e-16_ohm_m2": 9.87, "lowest_plasma_frequency_eV": 6.2, "highest_plasma_frequency_eV": 7.64, "resistivity_times_mean_free_path_along_best_axis_1e-16_ohm_m2": 8.62, "resistivity_times_mean_free_path_along_worst_axis_1e-16_ohm_m2": 11.6}, "ground_state": {"method": "r²SCAN", "program": "dft", "energy_above_hull_meV_per_atom": 15, "magnetic_order": "none"}, "notes_on_the_results": {"notes": ["The plasma frequency is 7.64 eV along a, 6.75 along b and 6.20 along c, with a root mean square of 6.89.", "The resistivity times λ is 8.62 × 10⁻¹⁶ Ω m² along a, 9.84 along b and 11.6 along c, with a harmonic mean of 9.87."]}, "run_times": {"this_property": ["r²SCAN single point with band energies (8 atoms, 480 k-points, bands at 140 k-points): 46 s on 4 vCPUs (Intel Xeon).", "r²SCAN single point with band energies, 4 runs (8 atoms, 480 k-points): from 7 s (bands at 320 k-points) to 37 s (bands at 858 k-points) on 16 vCPUs, summing to 72 s.", "BoltzTraP2, band interpolation and Boltzmann transport, 3 runs (8 atoms, 4 bands): from 12 s (140 irreducible k-points) to 16 s (858 irreducible k-points) on 4 vCPUs (AMD EPYC), summing to 41 s.", "Together these used 25 vCPU-minutes."]}}